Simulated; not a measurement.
{"property": "adsorption energy", "adsorbate": "Ni(acac)2", "adsorbate_name": "bis(acetylacetonato)nickel", "adsorbate_formula": "C10H14NiO4", "surface": "bare Cu(111)", "series": ["Adsorption of compounds of Ni on bare Cu(111), changing the ligands", "Adsorption of the compounds M(acac)2 on bare Cu(111), changing the central atom M", "Adsorption of Ni(acac)2 on the metals, nitrides and oxides that meet in selective deposition, changing the surface"], "definition": "The energy of the slab with one adsorbate, less those of the relaxed clean slab and the free adsorbate, so that a negative one means binding. It has no zero-point, thermal or spin–orbit term.", "method": "Plane-wave PAW DFT, with a dipole correction and Gaussian smearing of 0.2 eV, extrapolated to none. r²SCAN+rVV10 relaxed the slabs at a cutoff of 570 eV with a shifted 2×2 mesh, and their energies are single points with a shifted 3×3 mesh. rev-vdW-DF2 and vdW-DF2 each relaxed the lowest structure and its references again, with no search of its own (so a looser form may be lower in it) and with the slab scaled to its own lattice, at 510 eV (570 for vdW-DF2). The free adsorbate is in a box, at Γ with 0.01 eV of smearing, relaxed from a conformer that the learned potential OrbMol chose. The DFT code's cutoffs are the middle of a smooth edge, and its single points have its search for lower electronic states. The slab's runs have no spin, and that with the adsorbate was tested for a magnetic state.", "slab": "The slab was cut from the bulk crystal, with 4 atomic layers. The lowest 2 are held at the bulk's places. Its pattern was then repeated in a wider cell. Its cell has 108 Cu, and one adsorbate on one side, which is 0.67 per nm².", "search": "The learned potential PET-MAD with D3 and another learned potential proposed poses from 240 starts and 64 further moves. DFT took a few steps in 10 trials, and went on to relax 4. The search was for the whole molecule, and didn't look for its reactions, whose products may lie much lower. Starts were put in contact, so a barrier may lie between the gas and a structure here.", "known_errors": "Against 16 measured energies of NH₃ and small organic molecules on Cu, Ag, Au and Pt, r²SCAN+rVV10 failed our check. It missed them by 0.22 eV on average (31% of their mean), always binding too strongly, and changes between like cases by 0.22 eV (42%). The other methods' errors in the energies were 11% in rev-vdW-DF2, 34% in vdW-DF2 and 55% in RPBE (4 cases). None of those adsorbates had Ni. Against the RPA on its own structures, on Cu, Ru, Mo and TiN, r²SCAN+rVV10 bound molecules more strongly by 0.42 eV on average (44%, in 38 cases), and atoms and radicals by 0.45 eV (12%, in 17). rev-vdW-DF2 did so by 21% and 13%. In 70 random cases, two searches that were at least as thorough as this one differed by over 0.05 eV in five (by up to 1.2 eV, or about 50%), and in a sixth only one of them found a minimum with the molecule whole. So a lower structure is missed in a few per cent or more. In 25 cases, 1.3 to 2 times the area moved the energy by 0.02 eV on average (1%), and 0.19 at most. On ten metallic faces two more held layers moved CO's and O's energies by 0.06 eV on average (2%), and by 0.13 at most.", "adsorption_energy_eV": {"r²SCAN+rVV10": -1.89, "rev-vdW-DF2": -1.4, "vdW-DF2": -1.08}, "agreement": "The 3 functionals agree on the sign. They span 0.81 eV, or 43% of r²SCAN+rVV10's value.", "log10_of_the_desorption_rate_per_s": {"about": "Only an estimate, which takes the binding energy for the barrier. Its prefactor of 1e16 per second is assumed, and could be off by two or three powers of ten. Each 0.1 eV of error in the energy is about another, and r²SCAN+rVV10 mostly binds too strongly, so the true rate is probably higher, and may lie outside the range. A reaction may come first.", "150 °C": {"r²SCAN+rVV10": -7, "range_over_the_functionals": [-7, 3]}, "300 °C": {"r²SCAN+rVV10": -1, "range_over_the_functionals": [-1, 7]}}, "in_r²SCAN+rVV10": {"geometry": {"about": "A bond here is a distance within 0.4 Å of the sum of two covalent radii, or 0.3 Å with H.", "binding": "Its Ni is bonded to 1 Cu of the surface.", "bonds_to_the_surface": {"adsorbate Ni (which had bonds to 4 O) to surface Cu": {"ang": [2.96], "bond_index_ICOBI": [0.05]}}, "height_of_its_lowest_Ni_over_the_outermost_Cu_ang": 2.7, "its_most_changed_bonds_free_and_adsorbed_ang": {"Ni–O": [[1.827, 1.839], [1.827, 1.838], [1.827, 1.835], [1.827, 1.835]]}, "largest_move_in_the_slab_but_for_H_ang": {"Cu": 0.05}, "shortest_distance_to_its_periodic_images_ang": 4.33}, "parts_of_the_energy_eV": {"straining_the_slab": 0.03, "straining_the_adsorbate": 0.15, "between_its_periodic_images_without_the_slab": -0.01, "joining_the_two_in_those_shapes": -2.06}, "rVV10's_term_within_the_whole_eV": -1.1, "bader_charges_e": {"net_on_the_adsorbate's_atoms": -0.02, "at_its_closest_bonds_before_and_after": {"adsorbate Ni (which had bonds to 4 O)": [1.12, 1.11], "surface Cu": [-0.03, 0.01]}}, "dipole_of_the_free_adsorbate_debye": 0.0, "work_function_clean_and_covered_eV": [4.94, 3.77], "d_band_centre_of_the_clean_site_from_the_fermi_level_eV": {"Cu": -2.6}, "structure": {"about": "In Å, from the slab's nearest atom, with z along the outward normal.", "cell_ang": [[13.081, 0.0, 0.0], [-6.541, 11.329, 0.0], [0.0, 0.0, 30.0]], "adsorbate": ["Ni 3.30 -1.87 2.74", "C 4.56 2.02 3.26", "C 3.62 0.89 3.00", "O 4.17 -0.26 2.87", "C 2.24 1.11 2.99", "C 1.31 0.06 3.01", "C -0.14 0.34 3.27", "O 1.61 -1.17 2.88", "H 4.13 2.98 2.96", "H 5.50 1.86 2.74", "H 4.77 2.05 4.34", "H 1.88 2.12 3.11", "H -0.40 1.37 3.05", "H -0.34 0.13 4.32", "H -0.76 -0.34 2.67", "C 2.05 -5.77 3.27", "C 2.99 -4.64 3.01", "O 2.44 -3.49 2.85", "C 4.37 -4.85 3.01", "C 5.30 -3.80 3.01", "C 6.75 -4.07 3.27", "O 4.99 -2.57 2.86", "H 1.80 -5.78 4.33", "H 1.12 -5.62 2.71", "H 2.49 -6.73 3.00", "H 4.74 -5.86 3.15", "H 7.36 -3.40 2.66", "H 6.96 -3.85 4.32", "H 7.01 -5.11 3.06"], "nearest_atoms_of_the_slab": ["Cu 0.00 0.00 0.00", "Cu 6.57 -3.78 0.00", "Cu 2.18 -3.78 0.05", "Cu 4.39 0.00 0.04", "Cu 4.38 -2.51 0.06", "Cu 2.20 -1.27 0.05", "Cu 2.19 1.27 0.08", "Cu 4.38 -5.05 0.08", "Cu 0.01 -5.04 0.03", "Cu 6.56 1.26 0.03", "Cu 2.19 -6.31 0.01", "Cu 4.38 2.53 0.01", "Cu 8.74 -2.52 0.03", "Cu -2.17 -1.26 0.03", "Cu 0.01 2.52 0.03", "Cu 6.56 -6.31 0.03", "Cu 8.74 -5.04 0.03", "Cu -2.17 1.26 0.03", "Cu 6.57 -1.26 0.03", "Cu 6.56 3.78 0.03", "Cu 0.00 -2.52 0.03", "Cu 2.20 3.78 0.04", "Cu 4.38 -7.56 0.04", "Cu 4.38 5.04 0.04", "Cu 2.19 -8.81 0.04"]}}, "as_the_other_functionals_relaxed_it": {"rev-vdW-DF2": {"lattice_longer_by_percent": 1.3, "binding": "Its Ni is near enough to the surface's Cu for a long or partial bond.", "distance_from_its_Ni_to_Cu_ang": 3.06}, "vdW-DF2": {"lattice_longer_by_percent": 5.4, "binding": "No atom of it is within bonding distance of the surface, and it has no ordinary hydrogen bond.", "distance_from_its_Ni_to_Cu_ang": 3.39}}, "orbital_levels_from_the_vacuum_eV": {"about": "An empty level within 1.2 eV of the vacuum is left out.", "r²SCAN+rVV10": {"free_adsorbate": {"highest_filled": -4.58, "lowest_empty": -2.31}}}, "runs_below": "They are those on the slab with its adsorbate, and any that ran out of memory. The references' had like inputs, and are left out with their warnings. The first steps were stopped after six on purpose, which the DFT code can call a failure.", "run_times": ["relaxations with a learned potential, and not DFT (137 atoms): 38 s on one shared H100.", "search for poses with the learned potential PET-MAD-S 1.6.0 and D3 (137 atoms): 1,916 s on 16 vCPUs (Intel Xeon).", "run in the DFT code that needed more memory, 8 runs: 222 to 428 s each on 8 vCPUs (AMD EPYC, Intel Xeon).", "r²SCAN+rVV10 first steps from several poses in the DFT code, 3 runs (137 atoms): 893 to 2,491 s each on 16 vCPUs (AMD EPYC).", "r²SCAN+rVV10 relaxation, 4 runs (137 atoms): 527 to 1,735 s each on 16 vCPUs (AMD EPYC, Intel Xeon).", "r²SCAN+rVV10 single point (137 atoms): 1,957 s on 32 vCPUs (Intel Xeon).", "rev-vdW-DF2 relaxation (137 atoms): 1,527 s on 8 vCPUs (AMD EPYC).", "rev-vdW-DF2 single point (137 atoms): 132 s on 32 vCPUs (AMD EPYC).", "vdW-DF2 relaxation (137 atoms): 650 s on 16 vCPUs (Intel Xeon).", "vdW-DF2 single point (137 atoms): 178 s on 32 vCPUs (AMD EPYC)."]}